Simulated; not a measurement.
{"defect": "a vacancy of O", "passivant": "H and F", "place": "0.6 Å into the amorphous Al₂O₃ from interface 1, amorphous InGaZnO₄ under amorphous Al₂O₃", "stack": "amorphous Al₂O₃ on amorphous InGaZnO₄", "series": ["the passivants of one O vacancy (at O134, a vacancy of O) in a stack of amorphous Al₂O₃ on amorphous InGaZnO₄, by the passivant", "H and F at the O vacancy of amorphous Al₂O₃ in a stack of amorphous Al₂O₃ on amorphous InGaZnO₄, by its depth at interface 1, amorphous InGaZnO₄ under amorphous Al₂O₃", "H and F, at the vacancy that O134 leaves in a stack of amorphous Al₂O₃ on amorphous InGa₃Zn₂O₈, and in stacks made from the same glass, by the channel's share of In among In and Ga"], "model": "The clean cell has 270 atoms and is 11.0 × 11.0 Å in the plane. It repeats 14 Å of amorphous InGaZnO₄ and 11 Å of amorphous Al₂O₃, with no vacuum. The periodic stack has 14 Å of amorphous InGaZnO₄ and 11 Å of amorphous Al₂O₃, with two abrupt interfaces and no hydrogen. Both glasses were melted and quenched together, with walls to keep their cations from mixing, on the learned potential NEP89, and then annealed on the learned potential PET-MAD, while a restraint kept the layers from polarising along the normal. This one was chosen from 8 that r²SCAN relaxed, by their energies, gaps, built-in fields and odd coordinations. r²SCAN aged it by keeping whichever of 630 local disturbances lowered it, and relaxed its atoms and its period at a fixed area. The disorder of so small a cell leaves a built-in field of about 0.4 V/nm in the amorphous InGaZnO₄, in r²SCAN. It is one model of many possible local structures.", "method": "Plane-wave PAW DFT in our DFT code, with waves that fade out about a cutoff of 510 eV and end at 561, the one k-point (¼, ¼, ¼) and 0.01 eV of Gaussian smearing. The meta-GGA r²SCAN and the screened hybrid HSE06 each relaxed all the atoms, at a fixed lattice. The learned potential PET-MAD, which knows no charge, relaxed 48 starts of the bare defect and 150 with the passivant, and proposed their forms. Rough neutral single points, and then the relaxed states' orbitals, suggested which charges could be stable with the Fermi level between about 0.0 and 4.2 eV on HSE06's scale below. No charge past ±4 was tried, nor past ±2 in a cell that differs from the clean one only by an O atom or an added H. r²SCAN relaxed the likeliest forms, and any that were built by rule, with the charge +2, +1 or 0 when bare and +2 or 0 with the passivant. In each charge that the bare defect or the passivated one held, it also relaxed any new form among the lowest two that another learned potential found from those forms and 32 or more distortions. For the bare and the passivated defect that search had two rounds, whose starts and forms are counted together, repeats included. The second had more and other distortions, and handed up to twice as many forms to r²SCAN. HSE06 relaxed the lowest of them, and further starts. Each charge's lowest state was then solved again with a free spin and a search for lower electronic states. A charge counts only if it stays at the defect, and its periodic images are removed by this study's own solution of Komsa and Pasquarello's model for layered dielectrics. The single points are only of the charges that HSE06 holds. So small a cell can't show a shallow level. A layer's band edges are calculated apart, in the same functional on a k-mesh, and lined up by the potential at its inner atoms. They are the bulk material's, and lack a thin layer's confinement, though a monolayer's are those of the lone sheet. A crystal's have r²SCAN's shift from spin–orbit coupling, which nothing else has, and a glass's lie in the tails of its bands. No energy has vibrations or temperature.", "known_errors": "Against 10 measured activation energies of H₂'s reaction with dangling bonds and of the H's loss, with zero-point terms, HSE06 was 0.35 eV off on average (16% of their size). That missed our marks, but beat predicting no change between like cases. The others' mean misses were: HISS 0.36 eV (17%), r²SCAN 0.39 eV (18%). At the Si and Ge of a channel, its barriers counted from H₂ in the gas were on average 0.33 eV too low (21%), and its energies to free an H atom 0.48 eV too high (18%). Some of the measured barriers count from H₂ dissolved in the oxide, which could move that first error by 0.1 eV (6%) either way. Those are all in Si, SiGe, SiC or SiO₂, and no other material's, passivant's or step's energy was checked. r²SCAN's anharmonic X–H stretches were on average 2.6% from 12 measured ones, some of them on free surfaces. That failed our check, as it did no better between like cases than predicting no change. Against 10 measured levels of dangling bonds at Si and SiC under SiO₂, HSE06 was 0.58 eV off on average (28% of the gap). That failed our check, as it did no better between like cases than predicting no change. On Si its +1/0 levels were on average 0.31 eV too low (28%), and its 0/−1 levels 0.13 eV too high (12%). On SiC those of a C adatom over a second-layer C, which may not be the measured centre, were 2.01 eV too high (62%). Against 46 measured levels of main-group defects in bulk crystals, placed in the middle of such stacks' channels, HSE06 gave a value for 43, and was 0.13 eV off on average (7% of the gap). That missed our marks, but beat predicting no change between like cases. Against 24 measured levels of transition metals placed likewise, HSE06 was 0.18 eV off on average (13% of the gap). That passed our check. Against 9 measured levels in insulators, which are less surely assigned, HSE06 gave a value for 7, and was 0.54 eV off on average (8% of the insulator's calculated gap), mostly too low. That missed our marks, but beat predicting no change between like cases. Against 36 measured valence offsets at insulators, HSE06 was 0.73 eV off on average (36% of their size), mostly too low. That missed our marks, but beat predicting no change between like cases. HSE06's isotropic hyperfine couplings were a median of 22% from 9 measured ones. That missed our marks, but beat predicting no change between like cases. This stack's HSE06 barrier for holes from amorphous InGaZnO₄ into amorphous Al₂O₃, as a mean over its interfaces, is 1.21 eV (127%) under one laboratory's measurement, and has the opposite sign, so which side's band edge is the higher is probably wrong here. A 4×4 k-mesh moved r²SCAN's formation energies of seven defects by up to 0.03 eV (about 1%) in a stack on Si that is 12 Å wide, and a Si vacancy's by 0.18 eV (about 5%) in one of 11 Å. The search for forms had one round unless the method says two, and it can miss a lower one, above all in a glass. After one round, a harder search put some charge over 0.1 eV lower in r²SCAN in 18 of 70 random defects, by 0.55 eV on average (19% of those formation energies) and up to 1.3. After two, a third round did so in 8 of 50 others, by 0.47 eV on average (23% of those formation energies) and up to 1.0. A state with fewer than two unpaired electrons had our DFT code's light search for lower electronic states, and its standard one lowered none of 180 such states. In 139 defects, VASP's r²SCAN levels on the same structures differed by 0.02 eV on average (0.8% of the first layer's HSE06 gap). In 73 cases drawn at random, a wider search from another seed found a passivated form over 0.1 eV lower in r²SCAN for 21, by up to 3.44 eV (74% of its binding energy). In 69 cases, VASP's r²SCAN binding energy on the same structures differed by 0.03 eV on average (0.5%).", "notes": ["In HSE06 the valence band of amorphous Al₂O₃ reaches into the gap of amorphous InGaZnO₄, to 0.37 eV, so a level or a Fermi level under that lies in that band.", "Bare: No vacancy was annealed. An ionic glass can close up around an ionised one, so charge +2 may reach lower forms, which would raise its levels. In two bulk cells of amorphous IGZO, anneals gained 0.5 to 0.9 eV, though much of that may have been the glass's own ageing.", "Bare: The defect may have further levels in its own layer's wider gap, since a charge whose orbital lies in the bands of amorphous InGaZnO₄ can't be kept on it here.", "Bare: At a level outside the gap of amorphous InGaZnO₄, one of the two charges would in time give its carrier to those bands. It stays at the defect here, since this thin cell's gap is wider or its own atoms hold it.", "With the passivant: Other charges were tried only in r²SCAN, which gave none that HSE06 took up. This cell can't show a shallow level.", "With the passivant: The defect may have further levels in its own layer's wider gap, since a charge whose orbital lies in the bands of amorphous InGaZnO₄ can't be kept on it here."], "conventions": "Edges, levels and orbitals count from each functional's own valence edge of amorphous InGaZnO₄, where that layer comes nearest to the bare defect. A built-in field makes that edge vary with depth, which moves any energy that changes the charge. A binding energy is what it takes to remove the passivant, and a reaction energy is negative where passivation gives energy off. An energy at an edge or at mid-gap has the Fermi level there in amorphous InGaZnO₄, and each defect in its lowest held charge. Atoms keep their numbers in the clean stack, added ones follow those, and z runs across the layers. Each near atom is at its periodic image nearest the defect, so a bond may cross the cell's edge. An IAO charge is an atom's charge in our DFT code's intrinsic atomic orbitals.", "band_edges_eV": {"HSE06": {"amorphous InGaZnO₄": {"valence": 0.0, "conduction": 2.62}, "amorphous Al₂O₃": {"valence": 0.37, "conduction": 5.8}}, "HISS": {"amorphous InGaZnO₄": {"valence": 0.0, "conduction": 3.55}, "amorphous Al₂O₃": {"valence": 0.3, "conduction": 6.81}}, "TASK": {"amorphous InGaZnO₄": {"valence": 0.0, "conduction": 2.47}, "amorphous Al₂O₃": {"valence": 0.27, "conduction": 6.38}}, "r²SCAN": {"amorphous InGaZnO₄": {"valence": 0.0, "conduction": 1.51}, "amorphous Al₂O₃": {"valence": 0.34, "conduction": 4.71}}}, "binding_energy_eV": {"against a free H atom and a free F atom": {"with both in charge +2": {"HSE06": 7.84, "HISS": 7.97, "r²SCAN": 8.21}, "at the valence edge": {"HSE06": 7.84, "HISS": 7.97, "r²SCAN": 8.21}, "at mid-gap": {"HSE06": 7.84, "HISS": 7.97, "r²SCAN": 8.21}, "at the conduction edge": {"HSE06": 7.84, "HISS": 7.97, "r²SCAN": 8.21}}}, "reaction_energy_at_mid-gap_eV": {"exchanging atoms with H₂ molecules and F₂ molecules": {"HSE06": -4.8, "HISS": -5.06, "r²SCAN": -5.02}, "from HF": {"HSE06": -1.9, "HISS": -2.02, "r²SCAN": -2.2}}, "effect on the gap of amorphous InGaZnO₄": {"bare, it has the charge +2 across the gap, as a fixed charge or an ionised donor; with the passivant, it has the charge +2 across the gap, as a fixed charge or an ionised donor": ["HSE06", "HISS", "r²SCAN"]}, "lowest_held_charges_as_the_Fermi_level_rises_through_that_gap": {"bare": {"HSE06": ["+2"], "HISS": ["+2"], "TASK": ["+2"], "r²SCAN": ["+2"]}, "passivated": {"HSE06": ["+2"], "HISS": ["+2"], "r²SCAN": ["+2"]}}, "charge_transition_levels_eV": {"bare": {"+2/0": {"HSE06": 4.33, "HISS": 5.06, "TASK": 3.71}}, "passivated": "No deep level was found."}, "agreement_of_the_functionals": {"spread_of_the_binding_energy_at_mid-gap": "0.37 eV, or 5% of HSE06's binding energy", "all_give_the_reaction_with_the_elements_one_sign": true, "all_give_one_effect_on_the_gap": true}, "bare_at_mid-gap_in_HSE06": [{"charge": "+2", "net_spin_moment_mu_B": 0, "atoms": [{"atom": "Al149", "bonds_angstrom": {"O105": 1.691, "O204": 1.701, "O130": 1.743, "O246": 1.783}, "bond_angles_degrees": [99.1, 103.8, 108.9, 110.0, 116.3, 117.5], "iao_charge": 1.3, "iao_charge_in_the_clean_stack": 1.29}, {"atom": "Al171", "bonds_angstrom": {"O229": 1.778, "O228": 1.795, "O210": 1.799, "O82": 1.887, "O205": 1.977}, "iao_charge": 1.3, "iao_charge_in_the_clean_stack": 1.25}, {"atom": "Al179", "bonds_angstrom": {"O112": 1.728, "O216": 1.764, "O62": 1.771, "O106": 1.802}, "bond_angles_degrees": [91.7, 100.5, 103.5, 111.2, 119.7, 130.3], "iao_charge": 1.29, "iao_charge_in_the_clean_stack": 1.26}, {"atom": "In40", "bonds_angstrom": {"O90": 2.032, "O78": 2.055, "O130": 2.088, "O103": 2.187, "O246": 2.339}, "iao_charge": 1.28, "iao_charge_in_the_clean_stack": 1.29}, {"atom": "O105", "bonds_angstrom": {"Al149": 1.691, "Al169": 1.736, "Al153": 1.912}, "bond_angles_degrees": [95.7, 117.6, 146.3], "iao_charge": -0.91, "iao_charge_in_the_clean_stack": -0.9}, {"atom": "Zn60", "bonds_angstrom": {"O95": 1.984, "O263": 2.023, "O140": 2.043, "O126": 2.121}, "bond_angles_degrees": [83.4, 96.0, 102.7, 104.0, 114.1, 142.2], "iao_charge": 1.52, "iao_charge_in_the_clean_stack": 1.52}, {"atom": "O129", "bonds_angstrom": {"Ga13": 1.972, "Ga10": 1.974, "Zn53": 2.141, "Ga18": 2.21}, "bond_angles_degrees": [80.0, 83.0, 86.8, 120.5, 141.8, 153.0], "iao_charge": -0.89, "iao_charge_in_the_clean_stack": -1.01}, {"atom": "O82", "bonds_angstrom": {"Al172": 1.869, "Al171": 1.887, "Al176": 1.97, "Al153": 2.084}, "bond_angles_degrees": [88.9, 89.3, 94.2, 97.7, 102.2, 171.6], "iao_charge": -0.88, "iao_charge_in_the_clean_stack": -0.87}], "distances_across_the_defect_angstrom": {"Al171–Al179": 4.13, "Al149–Al171": 4.35, "Al149–Al179": 4.98}, "new_bonds_angstrom": {"Ga18–O129": 2.21, "Zn60–O126": 2.12, "O82–Al176": 1.97, "O105–Al153": 1.91, "Al149–O246": 1.78}, "broken_bonds_angstrom": {"In40–O105": 3.51, "Zn60–O129": 2.97, "O82–Al149": 3.33, "Al156–O210": 2.45, "Al188–O229": 2.94}, "largest_move_of_a_host_atom_angstrom": {"within 5 Å": 1.38, "beyond": 0.7}, "included_correction_for_periodic_images_eV": 0.17}], "passivated_in_HSE06": [{"charge": "+2", "net_spin_moment_mu_B": 0, "atoms": [{"atom": "H271", "bonds_angstrom": {"O82": 0.97}, "iao_charge": 0.38}, {"atom": "F272", "bonds_angstrom": {"Al179": 1.874, "Al171": 1.919}, "bond_angles_degrees": [133.3], "iao_charge": -0.51}, {"atom": "Al149", "bonds_angstrom": {"O204": 1.71, "O105": 1.725, "O130": 1.74, "O246": 1.778}, "bond_angles_degrees": [99.8, 106.7, 108.1, 108.9, 114.4, 118.5], "iao_charge": 1.31, "iao_charge_in_the_clean_stack": 1.29}, {"atom": "Al171", "bonds_angstrom": {"O229": 1.833, "O228": 1.864, "O210": 1.872, "O205": 1.879, "O82": 1.895, "F272": 1.919}, "iao_charge": 1.29, "iao_charge_in_the_clean_stack": 1.25}, {"atom": "Al179", "bonds_angstrom": {"O112": 1.759, "O62": 1.823, "O216": 1.851, "O106": 1.856, "F272": 1.874}, "iao_charge": 1.3, "iao_charge_in_the_clean_stack": 1.26}, {"atom": "In40", "bonds_angstrom": {"O90": 2.031, "O78": 2.051, "O130": 2.066, "O103": 2.175, "O246": 2.452}, "iao_charge": 1.27, "iao_charge_in_the_clean_stack": 1.29}, {"atom": "O105", "bonds_angstrom": {"Al149": 1.725, "Al169": 1.768, "Al153": 1.928}, "bond_angles_degrees": [97.5, 115.3, 144.9], "iao_charge": -0.9, "iao_charge_in_the_clean_stack": -0.9}, {"atom": "Zn60", "bonds_angstrom": {"O95": 1.986, "O263": 2.021, "O140": 2.047, "O126": 2.118}, "bond_angles_degrees": [82.8, 96.4, 103.6, 104.8, 113.7, 141.7], "iao_charge": 1.52, "iao_charge_in_the_clean_stack": 1.52}], "distances_across_the_defect_angstrom": {"Al171–Al179": 3.48, "Al149–Al171": 4.39, "Al149–Al179": 4.72}, "new_bonds_angstrom": {"Ga6–O258": 2.3, "Ga18–O129": 2.21, "Zn60–O126": 2.12, "O82–Al176": 2.13, "O82–H271": 0.97, "O105–Al153": 1.93, "Al149–O246": 1.78, "Al171–F272": 1.92, "Al179–F272": 1.87}, "broken_bonds_angstrom": {"In40–O105": 3.64, "Zn60–O68": 2.61, "Zn60–O129": 2.99, "O82–Al149": 3.28, "O82–Al153": 2.57, "Al188–O229": 2.62}, "largest_move_of_a_host_atom_angstrom": {"within 5 Å": 1.44, "beyond": 0.7}, "included_correction_for_periodic_images_eV": 0.19, "near_atoms_angstrom": {"F272": [-0.76, -0.3, -0.21], "H271": [1.33, 0.58, 0.59], "Al171": [-0.39, -0.74, 1.62], "O82": [1.34, -0.02, 1.35], "O210": [-1.19, 0.9, 2.02], "O229": [0.39, -2.31, 1.07], "Al179": [-2.35, -0.07, -1.17], "O105": [2.28, 1.17, -0.63], "O204": [2.08, -1.57, -0.9], "Al149": [2.32, -0.12, -1.78], "Al172": [2.25, -1.65, 0.92], "O62": [-2.56, 1.45, -0.19], "O113": [0.19, 3.0, 0.46], "O130": [1.13, 0.18, -3.01], "O205": [-2.08, -1.42, 2.08], "O106": [-2.3, -1.92, -1.31], "In25": [-0.82, -3.14, -0.47], "O112": [-1.81, 0.41, -2.78], "Al169": [1.75, 2.83, -0.34], "O228": [0.1, -0.76, 3.42], "Al153": [3.6, 1.07, 0.77], "Al176": [2.11, 0.18, 3.32], "O240": [3.94, -0.67, 0.66], "O216": [-4.19, -0.26, -1.28], "O246": [3.81, 0.05, -2.74], "In40": [2.34, 1.29, -4.27], "O90": [1.56, 3.01, -5.0], "O78": [2.84, -0.37, -5.36], "O103": [4.21, 2.36, -4.55], "O140": [2.67, -1.62, -8.16], "Zn60": [3.99, -3.09, -8.7], "O95": [5.3, -1.6, -8.59], "O263": [5.2, -4.51, -7.91], "O126": [3.91, -3.58, -10.76]}}], "hydrogen's_vibrations_in_r²SCAN": {"charge": "+2", "stretches_with_only_that_bond's_atoms_moving_per_cm": [{"bond": "O82–H271", "length_angstrom": 0.972, "with_H": {"harmonic": 3513, "anharmonic_fundamental": 3268}, "with_D": {"harmonic": 2557, "anharmonic_fundamental": 2427}}]}, "higher_forms_with_the_passivant": {"charge +2": {"r²SCAN": [{"eV_higher": 0.62, "net_spin_moment_mu_B": 0, "new_bonds_angstrom": {"Ga18–O129": 2.16, "Zn44–O104": 2.27, "Zn60–O126": 2.12, "O82–Al176": 2.0, "O105–Al153": 1.86, "O113–H271": 1.02, "O122–Al146": 1.91, "Al149–O246": 1.78, "Al171–F272": 1.94, "Al179–F272": 1.9}, "broken_bonds_angstrom": {"In25–O122": 2.65, "In39–O72": 2.92, "In40–O105": 3.5, "In40–O246": 2.51, "Zn44–O264": 2.48, "Zn60–O129": 2.94, "O82–Al149": 3.31, "O82–Al153": 2.34, "O113–Al146": 3.43, "Al188–O229": 2.77}}, {"eV_higher": 0.68, "net_spin_moment_mu_B": 0, "new_bonds_angstrom": {"O82–Al176": 2.12, "Al149–O246": 1.8, "Al171–F272": 1.87, "Al179–F272": 1.94, "O239–H271": 0.97}, "broken_bonds_angstrom": {"O82–Al149": 3.17, "Al188–O229": 2.52}}, {"eV_higher": 0.79, "net_spin_moment_mu_B": 0, "new_bonds_angstrom": {"Ga18–O129": 2.2, "Zn60–O126": 2.12, "O82–Al176": 2.06, "O105–H271": 0.98, "Al149–O246": 1.76, "Al171–F272": 1.95, "Al179–F272": 1.96}, "broken_bonds_angstrom": {"In40–O105": 3.34, "Zn60–O129": 2.97, "O82–Al149": 3.31, "Al188–O229": 2.66}}, {"eV_higher": 0.92, "net_spin_moment_mu_B": 0, "new_bonds_angstrom": {"Ga6–O258": 2.19, "O82–Al176": 2.24, "O82–H271": 0.97, "Al149–O246": 1.79, "Al171–F272": 1.9, "Al179–F272": 1.89}, "broken_bonds_angstrom": {"In40–O246": 2.51, "O82–Al149": 3.26, "O82–Al153": 2.46, "Al188–O229": 2.54}}, {"eV_higher": 1.07, "net_spin_moment_mu_B": 0, "new_bonds_angstrom": {"O82–H271": 0.97, "Al149–F272": 1.79, "Al179–F272": 2.05}, "broken_bonds_angstrom": {"O82–Al171": 2.81, "Al156–O210": 2.4, "Al176–O228": 2.66, "Al188–O229": 2.74}}]}}, "charges_tried_and_not_held_with_the_passivant": {"r²SCAN": {"0": "an electron lay in the stack's own empty states, wholly or in part"}}, "run_times": ["r²SCAN relaxation in our DFT code, 27 runs (269 to 271 atoms): 71 to 458 s each on 16 vCPUs (AMD EPYC, Intel Xeon).", "search of the defect's forms with the learned potential PET-MAD, 4 runs (269 to 271 atoms): 326 to 1,233 s each on 16 vCPUs (AMD EPYC, Intel Xeon).", "r²SCAN single point with a search for lower states in our DFT code, 3 runs (269 to 271 atoms): 135 to 159 s each on 16 vCPUs (AMD EPYC).", "r²SCAN rough single points on the proposed forms in our DFT code, 10 runs (269 to 271 atoms): 89 to 166 s each on 16 vCPUs (AMD EPYC, Intel Xeon).", "relaxations with a learned potential, and not DFT, 4 runs (269 to 271 atoms): 5 to 20 s each on one shared H100.", "HSE06 relaxation in our DFT code, 2 runs (270 to 271 atoms): 17 to 19 s each on one H200.", "HSE06 single point with a search for lower states in our DFT code, 3 runs (269 to 271 atoms): 35 to 40 s each on one H200.", "HSE06 relaxation in our DFT code, 2 runs (269 atoms): 285 to 454 s each on 16 vCPUs (AMD EPYC).", "HSE06 relaxation in our DFT code (269 atoms): 723 s on 32 vCPUs (AMD EPYC).", "HSE06 single point with a search for lower states in our DFT code (269 atoms): 37 s on one H100.", "HISS single point with a search for lower states in our DFT code, 2 runs (269 atoms): 53 to 68 s each on one H200.", "HISS single point with a search for lower states in our DFT code, 2 runs (270 to 271 atoms): 62 to 63 s each on one H100.", "TASK single point with a search for lower states in our DFT code, 3 runs (269 to 270 atoms): 129 to 177 s each on 16 vCPUs (AMD EPYC).", "r²SCAN displacements of hydrogen in our DFT code (271 atoms): 249 s on 16 vCPUs (AMD EPYC)."]}